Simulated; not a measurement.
{"formula": "Ba2Nb2O7", "space_group": "Cmc2_1", "property": "electric field gradients and quadrupole couplings", "method": {"name": "r²SCAN", "program": "dft", "known_error": "In our tests on 74 crystals, 83 quadrupole couplings of various elements lay typically 10% from the measured ones, and within 25% four times in five, though small ones can be far off."}, "notes": ["The gradients are for atoms at rest. Vzz is the tensor's principal value of largest size. A coupling is the size of eQVzz/h, for the isotope's tabulated quadrupole moment Q (Stone, IAEA, INDC(NDS)-0833, 2021). A site's number counts its element's sites in the structure's order.", "The remaining notes are on the crystal's structure and ground state.", "In a wide-gap oxide of Ti, V, Nb, Ta, Mo or W, the gap in r²SCAN is typically 0 to 15% below the measured edge of absorption, by our tests."], "caution": "Some of these results are doubtful; see the notes after them.", "values": {"sites": {"Ba1": {"Vzz_1e21_V_per_m2": 6.59, "asymmetry": 0.85, "isotope": "137Ba", "quadrupole_coupling_size_MHz": 37.6, "highest_NQR_line_MHz": 20.9}, "Ba2": {"Vzz_1e21_V_per_m2": 18.5, "asymmetry": 0.22, "isotope": "137Ba", "quadrupole_coupling_size_MHz": 106, "highest_NQR_line_MHz": 53.2}, "Nb1": {"Vzz_1e21_V_per_m2": -11.7, "asymmetry": 0.82, "Vzz_axis": "towards a neighbouring O", "isotope": "93Nb", "quadrupole_coupling_size_MHz": 90.3, "highest_NQR_line_MHz": 14.2}, "Nb2": {"Vzz_1e21_V_per_m2": -13.2, "asymmetry": 0.87, "Vzz_axis": "towards a neighbouring O", "isotope": "93Nb", "quadrupole_coupling_size_MHz": 102, "highest_NQR_line_MHz": 16.0}, "O1": {"Vzz_1e21_V_per_m2": 3.12, "asymmetry": 0.7, "isotope": "17O", "quadrupole_coupling_size_MHz": 1.93, "highest_NQR_line_MHz": 0.537}, "O2": {"Vzz_1e21_V_per_m2": 3.64, "asymmetry": 0.45, "isotope": "17O", "quadrupole_coupling_size_MHz": 2.25, "highest_NQR_line_MHz": 0.652}, "O3": {"Vzz_1e21_V_per_m2": -1.88, "asymmetry": 0.15, "isotope": "17O", "quadrupole_coupling_size_MHz": 1.17, "highest_NQR_line_MHz": 0.348}, "O4": {"Vzz_1e21_V_per_m2": 1.12, "asymmetry": 0.47, "isotope": "17O", "quadrupole_coupling_size_MHz": 0.691, "highest_NQR_line_MHz": 0.199}, "O5": {"Vzz_1e21_V_per_m2": -0.93, "asymmetry": 0.06, "isotope": "17O", "quadrupole_coupling_size_MHz": 0.575, "highest_NQR_line_MHz": 0.172}, "O6": {"Vzz_1e21_V_per_m2": 2.4, "asymmetry": 0.14, "isotope": "17O", "quadrupole_coupling_size_MHz": 1.49, "highest_NQR_line_MHz": 0.444}, "O7": {"Vzz_1e21_V_per_m2": 2.43, "asymmetry": 0.62, "isotope": "17O", "quadrupole_coupling_size_MHz": 1.51, "highest_NQR_line_MHz": 0.424}}}, "structure": {"cell": {"a": 4.018, "b": 27.274, "c": 6.018}, "sites": [["Ba", "4a", 0, 0.0514, 0], ["Ba", "4a", 0, 0.2008, 0.4281], ["Nb", "4a", 0, 0.3364, 0.4514], ["Nb", "4a", 0, 0.4389, 0.9934], ["O", "4a", 0, 0.0531, 0.5241], ["O", "4a", 0, 0.1528, 0.9835], ["O", "4a", 0, 0.2873, 0.6638], ["O", "4a", 0, 0.2968, 0.2121], ["O", "4a", 0, 0.3906, 0.7827], ["O", "4a", 0, 0.403, 0.2787], ["O", "4a", 0, 0.4942, 0.7898]], "relaxed_in": "r²SCAN", "starting_structure": "a guess, made by putting other elements into another crystal's structure, and relaxing or resizing it with learned potentials"}, "ground_state": {"method": "r²SCAN", "program": "dft", "energy_above_hull_meV_per_atom": 10, "magnetic_order": "none"}, "notes_on_the_results": {"notes": ["By Löwdin's projections, Nb1's d orbitals hold 3.09 electrons, and dxy + dx²−y² − (dxz + dyz)/2 − dz² is −0.04, with z along the axis of Vzz; Nb2's d orbitals hold 3.09 electrons, and dxy + dx²−y² − (dxz + dyz)/2 − dz² is −0.05, with z along the axis of Vzz. These counts move charge from anions to cations, so they compare only between sites with like neighbours, and to about 0.03 electron. A positive imbalance makes Vzz more positive, but uneven p orbitals, which aren't counted, often outweigh it.", "Where the asymmetry is near 1, Vzz's sign and axis say little."]}, "run_times": {"this_property": ["r²SCAN single point with electric field gradients (22 atoms, 120 k-points): 62 s on 4 vCPUs (AMD EPYC).", "r²SCAN single point (22 atoms, 120 k-points): 81 s on 4 vCPUs (AMD EPYC).", "Together these used 9.5 vCPU-minutes."]}}